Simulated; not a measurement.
{"formula": "LaHfSbO6", "space_group": "P-31c", "property": "band gap under pressure", "method": {"name": "r²SCAN, from cells of slightly less and more volume with the shape and atoms relaxed, at 0 K", "program": "dft", "known_error": "In our tests of r²SCAN on nine mostly stiff crystals without moments, the gap's dE/d ln V was on average 1.0 eV from the measured one and its dE/dP 7 meV per GPa, though a soft crystal's error per GPa can be many times that."}, "notes": ["The slopes leave out spin–orbit coupling, which can change them.", "The remaining notes are on the crystal's structure and ground state.", "The gap in r²SCAN is typically 20 to 30% too narrow, by our tests."], "values": {"gap_slope_with_pressure_meV_per_GPa": 34.9, "gap_slope_with_log_volume_eV": -4.6, "least_direct_gap_slope_with_log_volume_eV": -5.21, "hydrostatic_bulk_modulus_GPa": 132}, "structure": {"cell": {"a": 5.396, "c": 10.295}, "sites": [["La", "2b", 0, 0, 0], ["Hf", "2c", "1/3", "2/3", 0.25], ["Sb", "2d", "2/3", "1/3", 0.25], ["O", "12i", 0.0134, 0.3751, 0.6424]], "relaxed_in": "r²SCAN", "starting_structure": "a calculated one from the Alexandria database"}, "ground_state": {"method": "r²SCAN", "program": "dft", "energy_above_hull_meV_per_atom": 36, "band_gap_eV": 4.36, "band_gap_with_spin_orbit_eV": 4.36, "magnetic_order": "none"}, "notes_on_the_results": {"notes": ["With 2% less and more volume (steps of 0.02 in ln V), and the shape and atoms relaxed, the pressure changes by +2.74 and −2.53 GPa, which is a bulk modulus of 132 GPa. Each 1% of volume changes a by 0.18% and c by 0.63%.", "The r²SCAN gap changes by +91 meV when squeezed and by −93 meV when stretched, so dE/d ln V is −4.60 eV and dE/dP is 34.9 meV per GPa.", "The least direct gap changes by +103 meV when squeezed and by −105 meV when stretched, so its dE/d ln V is −5.21 eV and its dE/dP is 39.6 meV per GPa."]}, "run_times": {"this_property": ["r²SCAN relaxation in a fixed cell, 5 runs (18 atoms, 196 k-points): from 12 s (2 steps) to 17 s (4 steps) on 16 vCPUs, summing to 72 s.", "r²SCAN single point with band energies, 3 runs (18 atoms, 48 k-points, bands at 31 k-points): 19 s each on 4 vCPUs (AMD EPYC), summing to 57 s.", "Together these used 23 vCPU-minutes."]}}